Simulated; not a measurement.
{"formula": "CsCuCrTe2Se", "space_group": "P2_1/m", "property": "electric field gradients and quadrupole couplings", "method": {"name": "r²SCAN+rVV10", "program": "dft", "known_error": "In our tests on 74 crystals, none a known magnet or with a U, 83 quadrupole couplings lay typically 10% from the measured ones, but small ones can be far off, and in four salts with nearly degenerate d orbitals Fe's Mössbauer splittings were mostly 1.6 to 3 times too large."}, "notes": ["The gradients are for atoms at rest. Vzz is the tensor's principal value of largest size. A coupling is the size of eQVzz/h, for the isotope's tabulated quadrupole moment Q (Stone, IAEA, INDC(NDS)-0833, 2021). A site's number counts its element's sites in the structure's order.", "Spin–orbit coupling is left out, which can move the gradients at and beside Te. In our tests it moved some heavy elements' by next to nothing, and Bi's in Bi₂Se₃ by over half.", "The gradients are those of the magnetic state, whose order, uneven filling of the orbitals or slight distortion can give a site a gradient or an asymmetry that the structure's symmetry forbids. Where it makes a site's atoms differ, the largest is given. An NQR line leaves out the hyperfine field of that order, which would split it.", "The remaining notes are on the crystal's structure and ground state.", "Without a U, r²SCAN+rVV10 can turn an insulating sulfide or selenide with moments into a metal, as r²SCAN did GaV₄S₈ in our tests, though most such metals had no gap in HSE06 either.", "r²SCAN+rVV10 can give a metal moments that are too large, or that the real one lacks, and can choose the wrong order."], "caution": "Some of these results are doubtful; see the notes after them.", "structure": {"cell": {"a": 9.617, "b": 3.876, "c": 10.54, "beta": 118.37}, "sites": [["Cs", "2e", 0.0337, 0.25, 0.2286], ["Cu", "2e", 0.5253, 0.25, 0.5973], ["Cr", "2e", 0.4691, 0.25, 0.1532], ["Te", "2e", 0.3364, 0.25, 0.8594], ["Te", "2e", 0.6724, 0.25, 0.4457], ["Se", "2e", 0.7068, 0.25, 0.8506]], "relaxed_in": "r²SCAN+rVV10", "starting_structure": "a calculated one from the Open Quantum Materials Database"}, "values": {"sites": {"Cs": {"Vzz_1e21_V_per_m2": -8.61, "asymmetry": 0.84, "isotope": "133Cs", "quadrupole_coupling_size_MHz": 0.714, "highest_NQR_line_MHz": 0.142}, "Cu": {"Vzz_1e21_V_per_m2": -3.3, "asymmetry": 0.57, "Vzz_axis": "towards a neighbouring Se", "isotope": "63Cu", "quadrupole_coupling_size_MHz": 17.6, "highest_NQR_line_MHz": 9.25}, "Cr": {"Vzz_1e21_V_per_m2": 1.07, "asymmetry": 0.31, "isotope": "53Cr", "quadrupole_coupling_size_MHz": 3.88, "highest_NQR_line_MHz": 1.97}, "Te1": {"Vzz_1e21_V_per_m2": -17.1, "asymmetry": 0.23}, "Te2": {"Vzz_1e21_V_per_m2": -21.2, "asymmetry": 0.18}, "Se": {"Vzz_1e21_V_per_m2": -5.33, "asymmetry": 0.05}}}, "ground_state": {"method": "r²SCAN+rVV10", "program": "dft", "energy_above_hull_meV_per_atom": 36, "magnetic_order": "ferromagnetic", "kind_of_order_is_decided_in_this_method": false}, "notes_on_the_results": {"notes": ["By Löwdin's projections, Cu's d orbitals hold 9.74 electrons, and dxy + dx²−y² − (dxz + dyz)/2 − dz² is −0.02, with z along the axis of Vzz. These counts move charge from anions to cations, so they compare only between sites with like neighbours, and to about 0.03 electron. A positive imbalance makes Vzz more positive, but uneven p orbitals, which aren't counted, often outweigh it.", "At Cs, Cr, Te1, Te2 and Se, a coarser mesh of k-points may change the gradient by up to a quarter, or by 0.04 × 10²¹ V/m² where it is small.", "Where the asymmetry is near 1, Vzz's sign and axis say little.", "The remaining notes are on the crystal's structure and ground state.", "The magnetic order is undecided, since the lowest states are too close to rank with confidence."]}, "run_times": {"this_property": ["r²SCAN+rVV10 single point with electric field gradients, 2 runs (12 atoms, spin-polarised): 2.0 min (270 k-points) and 2.5 min (540 k-points) on 16 vCPUs (Intel Xeon).", "r²SCAN+rVV10 single point (12 atoms, 280 k-points, spin-polarised): 2.1 min on 16 vCPUs (Intel Xeon).", "Together these used 1.8 vCPU-hours."]}}